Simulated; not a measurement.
{"formula": "(NH4)2VOF4", "space_group": "Pna2_1", "property": "relaxed structure and formation energy", "method": {"name": "r²SCAN+U+rVV10 (U = 1 eV on V)", "program": "dft", "known_error": "On molecular and organic crystals with hydrogen in our tests, none with a Hubbard U, it put 14 formation energies 0.1 eV per atom below their measured enthalpies, and made volumes 5% too small, on average. Its competing phases and elements may have used any of our builds. Put on one zero, their energies agreed within 0.13 meV per atom in nine of ten, but about one magnetic run in fifty ended in another state."}, "notes": ["The hull is built from a list of measured and predicted phases of these elements, in the same method. Most of those were relaxed by a learned potential and then loosely by DFT, which in a few left the potential's cell as it was.", "The energies of the metals with a U, and of O₂, F₂ and Cl₂, each have a shift that is fitted to measured formation enthalpies.", "In our tests on fluorides of Cr and Co, the method favoured the metal's higher valence by about 0.2 eV per metal atom, which bears on the energy above the hull.", "The formation energy leaves out zero-point energy, which matters with so much hydrogen, and in our tests those of compounds rich in N–H bonds lay 0.06 to 0.19 eV per atom below their measured enthalpies.", "A label such as N1 counts that element's sites, in the structure's order.", "Our list of phases has no other structure of this formula, so none was compared.", "In our tests on six oxides and oxyhalides of Ti or V with one d electron, the gap in r²SCAN with a U was 0.1 to 0.7 eV too narrow in three, but about 0.8 too wide in the three whose measured gaps are only 0.1 to 0.2 eV.", "r²SCAN+U+rVV10 can choose the wrong magnetic order, or give one to a crystal that really has none.", "A U can give moments to a compound with one d electron that really has none, as it does the metal SrVO₃, and VO₂, whose ions really pair."], "caution": "Some of these results are doubtful; see the notes after them.", "values": {"formation_energy_eV_per_atom": -1.464, "energy_above_hull_meV_per_atom": 8, "band_gap_eV": 2.27, "gap_is_direct": true, "least_direct_gap_eV": 2.27, "density_g_per_cm3": 2.36, "volume_Å3_per_atom": 7.88, "magnetic_order": "ferromagnetic", "kind_of_order_is_decided_in_this_method": false, "net_moment_μB_per_formula_unit": 1.0, "dimensions_of_bonding": 1, "is_polar": true, "nearest_neighbours_Å": {"N–H": 1.02, "V–O": 1.62, "H–F": 1.71, "V–F": 1.9}, "neighbours": {"N1 and N2": "4 H at 1.02 to 1.04 Å", "H1 and H7": "1 N at 1.03 to 1.04 Å, facing 1 F at 1.71 to 1.74 Å (N–H···F 159 to 175°)", "H2, H5, H6 and H8": "1 N at 1.02 to 1.03 Å, facing 1 F at 1.78 to 1.97 Å (N–H···F 155 to 159°)", "H3": "1 N at 1.02 Å, facing 1 O at 2.07 Å (N–H···O 152°)", "H4": "1 N at 1.03 Å, facing 1 O at 1.82 Å (N–H···O 159°)", "V": "1 O at 1.62 Å and 5 F at 1.90 to 2.20 Å [VOF₅ octahedron, uneven bonds, angles 80 to 100°]", "O": "1 V at 1.62 Å", "F1, F3 and F4": "1 H at 1.71 to 1.78 Å (bonded to another atom) and 1 V at 1.90 to 1.92 Å", "F2": "2 V at 1.97 and 2.20 Å (175° apart)"}, "lowest_mixture_of_other_formulas": [{"formula": "(NH4)2VF5", "space_group": "Pnma", "share_of_atoms": 0.778, "formation_energy_eV_per_atom": -1.549}, {"formula": "V(OH)3", "space_group": "R-3", "share_of_atoms": 0.097, "formation_energy_eV_per_atom": -1.631, "structure_is_by_analogy": true}, {"formula": "H2O", "space_group": "R-3", "share_of_atoms": 0.062, "formation_energy_eV_per_atom": -1.085, "structure_is_from": "the Materials Project"}, {"formula": "NH4F", "space_group": "P-43m", "share_of_atoms": 0.042, "formation_energy_eV_per_atom": -0.957, "structure_is_from": "our own calculations"}, {"formula": "N2", "share_of_atoms": 0.021}], "energy_above_that_mixture_meV_per_atom": 8}, "structure": {"cell": {"a": 7.562, "b": 11.701, "c": 5.7}, "sites": [["N", "4a", 0.0079, 0.233, 0], ["N", "4a", 0.1599, 0.4103, 0.4927], ["H", "4a", 0.0259, 0.7784, 0.6734], ["H", "4a", 0.0384, 0.1555, 0.9281], ["H", "4a", 0.0483, 0.3685, 0.5475], ["H", "4a", 0.092, 0.7282, 0.4069], ["H", "4a", 0.1138, 0.2876, -0.0068], ["H", "4a", 0.1531, 0.4236, 0.3149], ["H", "4a", 0.1735, 0.488, 0.5783], ["H", "4a", 0.2286, 0.8621, 1.0232], ["V", "4a", 0.1683, 0.0709, 0.5145], ["O", "4a", 0.2006, 0.6333, 0.1984], ["F", "4a", -0.0028, 0.1898, 0.4701], ["F", "4a", 0.0055, 1.0112, 0.7554], ["F", "4a", 0.2118, 0.6107, 0.7331], ["F", "4a", 0.221, 0.4229, 1.0037]], "relaxed_in": "r²SCAN+U+rVV10 (U = 1 eV on V)", "before_relaxation": {"source": "a calculated one from the Materials Project", "space_group": "Pna2_1", "cell": {"a": 7.778, "b": 11.894, "c": 5.923}, "sites": [["N", "4a", 0.0112, 0.2284, 0], ["N", "4a", 0.1529, 0.4088, 0.4952], ["H", "4a", 0.012, 0.8177, 0.644], ["H", "4a", 0.0132, 0.1754, 0.8625], ["H", "4a", 0.0635, 0.3445, 0.5017], ["H", "4a", 0.081, 0.7105, 0.476], ["H", "4a", 0.1275, 0.2692, 0.014], ["H", "4a", 0.1366, 0.4562, 0.351], ["H", "4a", 0.1407, 0.4619, 0.6324], ["H", "4a", 0.2228, 0.8768, 0.9966], ["V", "4a", 0.1732, 0.0652, 0.5166], ["O", "4a", 0.1975, 0.6169, 0.2139], ["F", "4a", 0.0023, 0.1861, 0.4871], ["F", "4a", 0.0037, 0.9977, 0.7282], ["F", "4a", 0.2044, 0.6148, 0.7512], ["F", "4a", 0.2227, 0.4178, 0.9779]]}}, "notes_on_the_results": {"notes": ["DFT reaches this structure both by itself and after a learned potential has taken the relaxation's first steps. No distortion of lower symmetry was looked for, except any that an order of spins or orbitals brings, so the crystal may be unstable against one.", "The lowest orders that were compared lie within 1 meV per magnetic atom of each other, so in this method the crystal would order only below about 10 K, if at all, unless other pairs of spins couple more strongly.", "Through its 1 O and 5 F, V shares corners with 2 V (V–F–V 175°). That count leaves out N.", "The strongest bonds, judged by their lengths, form chains and separate NH₄ groups, and the shortest contact between those is H–F at 1.71 Å. Between atoms other than H it is N–F at 2.73 Å.", "The formation energy is relative to N₂ molecules, H₂ molecules, V's fitted energy, O₂'s fitted energy and F₂'s fitted energy.", "The NH₄F in the mixture lies 11 meV per atom below a measured form, which is in space group P6_3mc (COD 2107259).", "The magnetic order is undecided, since the lowest states are too close to rank with confidence.", "Occupations of the d shells' natural orbitals, out of 1 for each spin, with U = 1 eV on V: V, majority 0.99, 0.35, 0.28, 0.27, 0.21 and minority 0.31, 0.22, 0.21, 0.20, 0.09.", "The electrons with a U may settle in several states, and this is the lowest that a search found in this cell.", "The band gap is direct, at the zone-boundary point k = (0.5, 0.5, 0). Both edges of the gap belong to the majority spin. Here k is in the reciprocal axes of the conventional cell."]}, "run_times": {"relaxation_and_ground_state": ["The learned potential PET-OMat, first guess at the structure, which DFT may not use (64 atoms): 25 s on 4 vCPUs (AMD EPYC).", "r²SCAN+U+rVV10 single point, 21 runs: from 12 s (64 atoms, 16 k-points, light settings) to 50 s (128 atoms, 12 k-points, spin-polarised, light settings) on 16 vCPUs (AMD EPYC), summing to 9.3 min.", "r²SCAN+U+rVV10 search for the lowest filling of the orbitals, 2 runs (64 atoms, 4 k-points, spin-polarised, light settings): 50 to 52 s each on 4 vCPUs (AMD EPYC).", "r²SCAN+U+rVV10 search for the lowest filling of the orbitals (64 atoms, 8 k-points, spin-polarised, light settings): 20 s on 16 vCPUs (AMD EPYC).", "r²SCAN+U+rVV10 relaxation, 5 runs (64 atoms, spin-polarised): from 42 s (12 k-points, 8 steps) to 1.9 min (80 k-points, 2 steps) on 16 vCPUs (AMD EPYC), summing to 6.3 min.", "r²SCAN+U+rVV10 single point with band energies, 2 runs (64 atoms, 80 k-points, spin-polarised): 81 s (bands at 26 k-points) and 94 s (bands at 59 k-points) on 16 vCPUs (AMD EPYC).", "Together these used 5.2 vCPU-hours."]}}